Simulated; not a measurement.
{"title": "Electromigration barriers: the Lu vacancy on Al2Lu(110)", "crystal": {"formula": "Al2Lu", "structure": "C15", "space group": "Fd-3m (227)", "r²SCAN conventional cell's edges in Å, and its angles": [7.704, 7.704, 7.704, 90.0, 90.0, 90.0]}, "face": "An ideal cut, bare and relaxed, with no search for a reconstruction or segregation. It has Al and Lu outermost. Of this plane's 2 ideal cuts it's the lowest in r²SCAN, at the exact composition. Those cuts are all between whole layers. A face with only part of its top layer wasn't among them, and can be lower.", "method": "Plane-wave PAW DFT, in a periodic slab of 96 atoms, 9.5 Å thick, with its lowest layers held, about 15 Å of vacuum and a dipole correction, at the perfect crystal's lattice at 0 K, with no spin–orbit coupling or zero-point energy. The learned potential PET-MAD proposed the starting structures, and gives none of the values. Structures and vibrations are r²SCAN's, without spin, with 0.25 eV of Gaussian smearing and k-points about 0.24 Å⁻¹ apart. Energies are single points on an interpolated mesh that is twice as fine, extrapolated from 0.15 eV of smearing to none, each with a search for lower electronic and magnetic states at 0.41 Å⁻¹. PBEsol and RPBE take those structures, scaled to their own volumes of the crystal. The smooth cutoff's middle is 360 eV in r²SCAN and 360 eV in the others.", "lab_check": "This method missed its lab check. The main method differed from 11 measured barriers of a metal's own adatom, on faces of Al, Cu, Ir, Rh and W, by 22% on average (9 too high), and gave no value for 1 more. Our limit for passing is 20%. Vacancies, formation energies and compounds' faces are unchecked.", "our_tests": "In r²SCAN, on pure metals, larger slabs moved 47 defects' easiest barriers on average by 5% of their mean size (0.29 eV at most, and 8 by over 10%), their formation energies by 10% (0.22 eV, and 22), and 39 activation energies by 4% (0.28 eV, and 7). Denser k-points moved barriers and activation energies by under 1% on average, and δD's prefactor by up to twofold. Compounds' faces weren't tested so. A search can miss a lower form or route. ", "about": "As this defect travels it carries 1 Lu atom the other way. A migration barrier is the highest saddle of the lowest route found on which the defect advances without end, over the lowest form that has the same atoms, which needn't lie on that route. How much it carries depends on its number too, so the activation energy adds its formation energy, with atoms taken from or given to the bulk. That is an effective energy at 300 °C, with the chemical potentials that the bulk's single defects set at the exact composition. δD is its number per area in equilibrium, with its vibrations' entropy, times its diffusion coefficient and an atom's volume, on a terrace with no steps or thermal expansion. Neither δD nor the activation energy is given where it forms for under 0.15 eV in this slab, since a face with so cheap a defect wouldn't stay as it was cut. Rates are from classical harmonic transition-state theory, with the forms in equilibrium with each other, and are poor for barriers under about 0.15 eV. All methods use r²SCAN's vibrations of all the free atoms, in which any mode under 0.6 THz counts as that, but for a saddle's unstable one. Diffusion is that of a walk on the listed hops. A hop with no prefactor of its own takes that of r²SCAN's limiting one, and a form with no vibrations of its own takes the entropy of r²SCAN's lowest. The walk's count of parallel paths can be threefold off. The temperatures stand for a working chip, an accelerated test and the hottest step in making its wiring, at zero pressure. The current's force isn't calculated here. Lengths are in Å, volumes in Å³, charges in e and moments in μB. Bader charges are rough, and are left out where the program found their basins unstable.", "search": {"about": "The potential tried hops of near atoms of either element into an empty site, and of two in a chain where one alone fell back. The defect had to stay within about 5 Å across, with at most three further misplaced atoms or empty sites, and no deeper than 1.6 Å. That width left out its displaced neighbours. It sought no saddle over 7 eV. r²SCAN screened the likely hops by single points, and refined the lowest routes by climbing-image elastic bands.", "on the potential": {"forms": 18, "elastic bands": 81}, "in r²SCAN": {"single points": 9, "relaxations": 1, "elastic bands": 1}}, "supercell": [[10.8946, -7.7037, 0.0], [10.8946, 7.7037, 0.0], [0.0, 0.0, 25.0]], "top layers of the clean face, in r²SCAN": {"Al": {"mean Bader charge": -0.66}, "Lu": {"mean Bader charge": 1.1}}, "forms, with energies over each method's lowest": [{"form": 1, "energy, eV": {"r²SCAN": 0.0, "PBEsol": 0.0, "RPBE": 0.0}, "in r²SCAN": {"parts": [{"part": "Lu vacancy", "site's depth under the top": 0.1, "neighbours": {"Lu": "1 at 3.01, 2 at 3.29", "Al": "2 at 3.12, 4 at 3.15, 1 at 3.26"}, "neighbours in the perfect cell": {"Al": "2 at 3.06, 3 at 3.11, 2 at 3.13", "Lu": "1 at 3.21, 2 at 3.42"}, "neighbours' mean Bader charges": {"Lu": 1.24, "Al": -0.65}}], "structure": {"elements, in order": "Al24Lu8Al40Lu23", "positions": [[10.8946, -2.8889, 6.5], [2.7237, 0.963, 6.5], [14.9801, -0.963, 7.8618], [12.2565, -0.963, 7.8618], [2.7237, 0.963, 9.2237], [10.8946, -2.8889, 9.2237], [16.3419, -2.8889, 6.5], [8.171, 0.963, 6.5], [9.5328, 6.7407, 7.8618], [17.7038, -0.963, 7.8618], [8.171, 0.963, 9.2237], [16.3419, -2.8889, 9.2237], [10.8946, 4.8148, 6.5], [13.6183, 0.963, 6.5], [4.0855, -0.963, 7.8618], [1.3618, -0.963, 7.8618], [13.6183, 0.963, 9.2237], [10.8946, 4.8148, 9.2237], [5.4473, -2.8889, 6.5], [19.0656, 0.963, 6.5], [9.5328, -0.963, 7.8618], [6.8091, -0.963, 7.8618], [19.0656, 0.963, 9.2237], [5.4473, -2.8889, 9.2237], [10.8946, -5.7777, 7.8618], [13.6183, -3.8518, 7.8618], [5.4473, 1.9259, 7.8618], [8.171, 3.8518, 7.8618], [10.8946, 1.9259, 7.8618], [13.6183, 3.8518, 7.8618], [16.3419, 1.9259, 7.8618], [8.171, -3.8518, 7.8618], [12.2624, -4.807, 10.6178], [4.0791, 2.8965, 10.6177], [10.898, -2.8974, 11.9698], [2.7231, 0.9793, 11.9767], [14.9879, -0.9449, 13.2761], [12.2481, -0.945, 13.2782], [2.7233, 0.9094, 14.8362], [10.8581, -2.8935, 14.7669], [12.2427, -4.832, 16.0287], [4.0964, 2.8733, 16.0296], [6.8067, 2.8858, 10.6022], [9.5332, 2.885, 10.5954], [16.3381, -2.8972, 11.9694], [8.1718, 0.9587, 11.9664], [9.5293, 6.7319, 13.3357], [17.7009, -0.9776, 13.3253], [8.2013, 0.8883, 14.8362], [16.377, -2.8941, 14.7648], [6.8176, 2.8779, 16.0296], [9.5523, 2.8494, 16.0157], [12.2552, 2.8928, 10.592], [14.9811, 2.8927, 10.592], [10.8957, 4.814, 11.961], [13.6179, 0.9675, 11.9209], [4.0844, -0.9661, 13.325], [1.3619, -0.9662, 13.3249], [13.6177, 1.0062, 14.6519], [10.8894, 4.8411, 14.8223], [12.2685, 2.8447, 16.0136], [14.9667, 2.845, 16.0135], [6.8083, -4.8184, 10.5954], [9.5348, -4.8176, 10.6023], [5.4453, -2.8896, 11.961], [19.0641, 0.9589, 11.9662], [9.5343, -0.9776, 13.3262], [6.8115, -0.9716, 13.3363], [19.0334, 0.8879, 14.8363], [5.4513, -2.8623, 14.8228], [6.7881, -4.8543, 16.0159], [9.5228, -4.8261, 16.0303], [13.6182, -1.944, 10.6443], [10.8953, -7.6838, 10.6257], [10.9001, -5.7809, 13.3074], [13.618, -3.7538, 13.4769], [10.8876, -7.6516, 15.9281], [8.175, 5.7556, 10.6162], [5.4462, 0.02, 10.626], [5.4405, 1.9227, 13.3077], [8.1906, 3.8325, 13.2967], [8.1508, 5.6905, 15.9252], [5.4532, 0.0528, 15.929], [13.6182, 5.7602, 10.6128], [10.8807, 0.0208, 10.5965], [10.9008, 1.9043, 13.2982], [13.6177, 3.871, 13.2796], [13.6178, 5.6895, 15.9197], [10.9868, -0.0134, 15.8918], [8.1665, -1.9478, 10.6165], [16.3558, 0.0207, 10.5965], [16.3348, 1.9043, 13.2986], [8.1499, -3.871, 13.297], [8.1889, -2.0131, 15.9265], [16.2473, -0.0148, 15.8905]]}}}], "hops, with energies likewise": [{"hop": 1, "from form": 1, "to form": 1, "moves": ["Lu goes 3.17 Å, from Lu's site to Lu's site"], "saddle, eV": {"r²SCAN": 0.98, "PBEsol": 0.95, "RPBE": 0.87}, "r²SCAN Vineyard prefactor from form 1, THz": 10.0}], "directions": {"along [-110]": {"the hops in one period of r²SCAN's route, each in some orientation and sense": [1, 1], "limiting hop": {"r²SCAN": 1, "PBEsol": 1, "RPBE": 1}, "migration barrier, eV": {"r²SCAN": 0.98, "PBEsol": 0.95, "RPBE": 0.87, "spread": "0.11 eV, or 12% of their mean size"}, "activation energy, with its formation, eV": {"r²SCAN": 1.39, "PBEsol": 1.49, "RPBE": 1.29, "spread": "0.20 eV, or 15% of their mean size"}, "rates": {"r²SCAN unstable mode, i THz": 1.6, "r²SCAN Vineyard prefactor from form 1, in the fixed cell, THz": 10.0, "log10 of the passages over one such saddle each way, per second, over the number of defects in the lowest form": {"100 °C": {"r²SCAN": -0.3, "PBEsol": 0.2, "RPBE": 1.2, "spread": 1.5}, "300 °C": {"r²SCAN": 4.4, "PBEsol": 4.7, "RPBE": 5.3, "spread": 0.9}, "400 °C": {"r²SCAN": 5.6, "PBEsol": 5.9, "RPBE": 6.5, "spread": 0.9}}}, "log10 of the defect's own diffusion coefficient at 300 °C, in cm²/s": {"r²SCAN": -10.8, "PBEsol": -10.5, "RPBE": -9.8}, "log10 of δD, in cm³/s": {"100 °C": {"r²SCAN": -28.4, "PBEsol": -29.8, "RPBE": -27.0, "spread": 2.8}, "300 °C": {"r²SCAN": -21.9, "PBEsol": -22.7, "RPBE": -21.0, "spread": 1.7}, "400 °C": {"r²SCAN": -20.0, "PBEsol": -20.8, "RPBE": -19.3, "spread": 1.5}}, "limiting saddle, in r²SCAN": {"moving atoms": [{"element": "Lu", "off the straight line": 0.09, "neighbours": {"Al": "3 at 2.87"}, "Bader charge": 1.1}], "structure": {"elements, in order": "Al24Lu8Al40Lu23", "positions": [[10.8946, -2.8889, 6.5], [2.7237, 0.963, 6.5], [14.9801, -0.963, 7.8618], [12.2565, -0.963, 7.8618], [2.7237, 0.963, 9.2237], [10.8946, -2.8889, 9.2237], [16.3419, -2.8889, 6.5], [8.171, 0.963, 6.5], [9.5328, 6.7407, 7.8618], [17.7038, -0.963, 7.8618], [8.171, 0.963, 9.2237], [16.3419, -2.8889, 9.2237], [10.8946, 4.8148, 6.5], [13.6183, 0.963, 6.5], [4.0855, -0.963, 7.8618], [1.3618, -0.963, 7.8618], [13.6183, 0.963, 9.2237], [10.8946, 4.8148, 9.2237], [5.4473, -2.8889, 6.5], [19.0656, 0.963, 6.5], [9.5328, -0.963, 7.8618], [6.8091, -0.963, 7.8618], [19.0656, 0.963, 9.2237], [5.4473, -2.8889, 9.2237], [10.8946, -5.7777, 7.8618], [13.6183, -3.8518, 7.8618], [5.4473, 1.9259, 7.8618], [8.171, 3.8518, 7.8618], [10.8946, 1.9259, 7.8618], [13.6183, 3.8518, 7.8618], [16.3419, 1.9259, 7.8618], [8.171, -3.8518, 7.8618], [12.2594, -4.8199, 10.6026], [4.0792, 2.8987, 10.6185], [10.8845, -2.9058, 11.9046], [2.7201, 0.9786, 11.9807], [14.9545, -0.9554, 13.3298], [12.2565, -0.9631, 13.119], [2.7169, 0.9388, 14.8513], [10.8052, -3.0203, 14.5967], [12.2392, -4.749, 16.0485], [4.0858, 2.8936, 16.0381], [6.8091, 2.8888, 10.6125], [9.5391, 2.8789, 10.6185], [16.3337, -2.8882, 11.978], [8.1793, 0.9622, 11.978], [9.5268, 6.7278, 13.3457], [17.6869, -0.9716, 13.3472], [8.1577, 0.9478, 14.7955], [16.3553, -2.874, 14.7955], [6.8092, 2.8888, 16.0628], [9.5325, 2.8838, 16.0381], [12.2536, 2.8939, 10.6026], [14.9827, 2.9002, 10.592], [10.8982, 4.799, 11.9806], [13.6284, 0.9797, 11.9046], [4.0915, -0.9503, 13.3458], [1.3619, -0.9631, 13.3375], [13.7078, 1.094, 14.5967], [10.9014, 4.8386, 14.8513], [12.2737, 2.8228, 16.0485], [14.9938, 2.8965, 16.0439], [6.8091, -4.8148, 10.5974], [9.5303, -4.8262, 10.592], [5.4503, -2.8833, 11.973], [19.0626, 0.9572, 11.973], [9.5585, -0.9707, 13.3299], [6.8261, -0.9545, 13.3473], [19.0289, 0.9006, 14.8487], [5.484, -2.8268, 14.8487], [6.8092, -4.8149, 16.0274], [9.5191, -4.8227, 16.044], [13.6303, -1.9522, 10.6048], [10.893, -7.6884, 10.6242], [10.8978, -5.8022, 13.2993], [13.5977, -3.7397, 13.4576], [10.8896, -7.6376, 15.9411], [8.1731, 5.7544, 10.6286], [5.4452, 0.0232, 10.6286], [5.4159, 1.9489, 13.312], [8.2024, 3.8286, 13.312], [8.1484, 5.7071, 15.9415], [5.47, 0.0704, 15.9416], [13.62, 5.7624, 10.6242], [10.8827, 0.0261, 10.6048], [10.9153, 1.8136, 13.4575], [13.6152, 3.8761, 13.2992], [13.6234, 5.7114, 15.9411], [12.2558, -0.9627, 15.9838], [8.1549, -1.9466, 10.6017], [16.3581, 0.0206, 10.6017], [16.3572, 1.931, 13.3044], [8.1558, -3.8572, 13.3045], [8.2955, -1.9391, 15.9234], [16.2174, 0.0129, 15.9234]]}}}, "across [-110]": "The search found no route that advances without end."}, "for reference, copper's vacancy on (111), calculated alike": {"migration barrier, eV": {"r²SCAN": 0.74, "PBEsol": 0.75, "RPBE": 0.63}, "activation energy, with its formation, eV": {"r²SCAN": 1.61, "PBEsol": 1.68, "RPBE": 1.35}}, "doubts": ["Some of these results are doubtful; see the notes after them."], "notes_on_the_results": {"doubts": ["In r²SCAN the coarse mesh showed a lower electronic state, which wasn't solved on the fine one.", "In r²SCAN the Al adatom on (110) forms for under 0.15 eV, so in equilibrium this face wouldn't stay as it was cut."]}, "run_times": ["r²SCAN relaxation of the crystal, and its stresses in each functional, in the DFT code (6 atoms): 44 s on 16 vCPUs (AMD EPYC).", "r²SCAN relaxation of the clean face in the DFT code (24 atoms): 13 s on 16 vCPUs (AMD EPYC).", "r²SCAN relaxation, 2 runs (95 to 96 atoms): 35 to 94 s each on 16 vCPUs (Intel Xeon).", "r²SCAN single point, with a search for lower electronic states, in the DFT code, in which at least one calculation stopped for want of memory (96 atoms): 1,178 s on 16 vCPUs (AMD EPYC).", "r²SCAN single point, with a search for lower electronic states, in the DFT code (96 atoms): 52 s on one H100.", "PBEsol single point, with a search for lower electronic states, in the DFT code (96 atoms): 14 s on one H100.", "RPBE single point, with a search for lower electronic states, in the DFT code (96 atoms): 20 s on one H100.", "r²SCAN vibrations in the DFT code (96 atoms): 47 s on one H100.", "search for forms and paths on a learned potential (95 atoms): 1,258 s on 16 vCPUs (AMD EPYC).", "r²SCAN single points on proposed structures in the DFT code, 2 runs (95 atoms): 16 s each on one H100.", "r²SCAN climbing-image elastic band in the DFT code (95 atoms): 329 s on 16 vCPUs (AMD EPYC).", "r²SCAN single point, with a search for lower electronic states, in the DFT code, 2 runs (95 atoms): 1,917 to 2,279 s each on 16 vCPUs (AMD EPYC).", "PBEsol single point, with a search for lower electronic states, in the DFT code, 2 runs (95 atoms): 272 to 286 s each on 16 vCPUs (Intel Xeon).", "RPBE single point, with a search for lower electronic states, in the DFT code, 2 runs (95 atoms): 210 to 212 s each on 16 vCPUs (AMD EPYC, Intel Xeon).", "r²SCAN vibrations, for some of the atoms, in the DFT code, 6 runs (95 atoms): 81 to 93 s each on one H100."]}